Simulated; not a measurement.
{"formula": "BaNb(PO4)2", "space_group": "C2/m", "property": "refractive index and optical absorption", "method": {"name": "r²SCAN by independent particles, moved to HSE06's gap, without excitons, local fields, phonons or spin–orbit coupling", "program": "dft", "known_error": "We have no test on magnets, and in our tests on 54 other crystals with direct gaps over 1.2 eV, it missed the refractive index measured below the gap by 3% on average."}, "notes": ["The onsets share the error of HSE06's gap. In our one test on a magnet of a 4d or 5d metal HSE06's gap was about 2 eV wider than the measured one, and in 44 magnetic insulators of 3d metals it missed by 0.7 eV on average.", "The remaining notes are on the crystal's structure and ground state.", "r²SCAN can choose the wrong magnetic order, or give one to a crystal that really has none."], "caution": "Some of these results are doubtful; see the notes after them.", "values": {"refractive_index_at_long_wavelengths": 1.73, "electronic_permittivity": 3.0, "refractive_index_at_589_nm": 1.77, "refractive_index_at_589_nm_by_polarisation": {"at 28° from c": 1.73, "nearly perpendicular to the ac plane": 1.77, "at 33° from a": 1.8}, "birefringence_at_long_wavelengths": 0.058, "birefringence_at_589_nm": 0.067, "abbe_number": null, "onset_of_direct_absorption_at_1_per_μm_eV": 2.91, "onset_above_band_gap_eV": 0.61, "onset_of_direct_absorption_at_10_per_μm_eV": 3.5, "direct_absorption_at_589_nm_per_μm": 0, "efficiency_of_an_ideal_solar_cell_0.5_μm_thick_by_direct_absorption_percent": 3.8}, "structure": {"cell": {"a": 8.402, "b": 5.304, "c": 7.913, "beta": 95.05}, "sites": [["Ba", "2a", 0, 0, 0], ["Nb", "2c", 0, 0, 0.5], ["P", "4i", 0.3668, 0, 0.7167], ["O", "4i", 0.2285, 0, 0.5732], ["O", "4i", 0.3106, 0, 0.8927], ["O", "8j", 0.0331, 0.2607, 0.3081]], "relaxed_in": "r²SCAN", "starting_structure": "a calculated one, made by putting other elements into a structure from the Materials Project or the Crystallography Open Database and relaxing it with the learned potential PET-OMat"}, "ground_state": {"method": "r²SCAN", "program": "dft", "energy_above_hull_meV_per_atom": 13, "magnetic_order": "antiferromagnetic"}, "notes_on_the_results": {"notes": ["Every transition is moved up by 1.38 eV, which makes the least direct gap 2.36 eV, as in HSE06. The band gap in HSE06 is 2.29 eV, and without phonons nothing is absorbed between the two.", "The transition across r²SCAN's least direct gap is forbidden or nearly so: its Kane energy 2|p|²/m is under 0.01 eV. No transition at that point up to 3.0 eV higher has a mean Kane energy of 1 eV.", "Direct absorption that is under 1 per μm, but can still matter in a thick piece, begins at the least direct gap of 2.36 eV.", "Some polarisation reaches 1 per μm at 2.37 eV, but from 3.64 to 5.31 eV none does, and only at 5.64 eV do they all. The first polarisation lies nearly perpendicular to the ac plane and the last at 22° from a, 84° apart. In between, the strongest absorption falls back to 0.00 per μm, at 3.32 eV.", "Up to 9 eV, the mean ε₂, smoothed, has peaks of 0.81 at 3.5 eV and 2.7 at 6.4 eV.", "The mean index rises by 0.0095 from 656 to 486 nm, for an Abbe number of 80.4, which doesn't count, since the crystal absorbs at or near those wavelengths.", "Sunlight (AM1.5G) offers 9.0 mA/cm² above the band gap of 2.29 eV, of which a film 500 nm thick on a mirror, with no reflection at its front, absorbs 2.1 by direct transitions. With only the radiative loss of a perfect absorber with that gap, a film's efficiency would be 3.8%. That is as uncertain as the absorption near the edge.", "The shift exceeds the gap that it corrects, so the strength of the absorption near the edge is uncertain. Where that absorption is strong, the index is uncertain too, even at long wavelengths. In a magnet one shift for all transitions is crude, and those within an ion's own shell, which colour many such crystals, are missing.", "A weaker band lies below the main absorption, and the onset at 1 per μm may be either's.", "The remaining notes are on the crystal's structure and ground state.", "Without a U, the gap in r²SCAN of a compound with moments on an open d shell can be several times too narrow."]}, "run_times": {"this_property": ["HSE06 single point with band energies (24 atoms, 32 k-points, bands at 3 k-points, spin-polarised): 87 s on 16 vCPUs (AMD EPYC).", "r²SCAN single point with independent-particle optics, 2 runs (24 atoms, 120 k-points, spin-polarised): 43 s (1 k-point for the optics, 52 empty bands) and 24 min (95 empty bands) on 16 vCPUs (AMD EPYC).", "Together these used 7.1 vCPU-hours."]}}